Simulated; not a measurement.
{"formula": "SrIn2PaCl8", "space_group": "Pmmm", "property": "effective masses", "method": {"name": "r²SCAN+rVV10 without spin–orbit coupling or phonons, as the bare bands' conductivity masses, averaged over each edge's carriers at 300 K", "program": "The DFT code and BoltzTraP2 26.3.1"}, "notes": ["A carrier's mass is the harmonic mean over directions.", "The distance to the next band is the least at one k-point, among the states within 0.1 eV of the edge.", "The moments are held in their order, which a real crystal may have lost at 300 K. Another order, even of nearly the same energy, can halve or double a heavy mass.", "Values are capped at 50 mₑ. A heavier mass is only rough, and the interpolation's noise can make it far too light.", "In reality an actinide's 5f bands are much changed by spin–orbit coupling and by correlation, which are left out, so the figures for any edge that is made of them are only a rough guide.", "The remaining notes are on the crystal's structure and ground state.", "Few compounds of Pa have been made, so a missing competing phase is likelier than usual.", "A partly filled 5f shell has several states in r²SCAN, and a calculation can end in one that is up to 0.1 eV per atom above the lowest, with another gap and another ranking of the magnetic orders. An order of the 5f electrons can distort a crystal far more here than it really does: in our tests it strained a cubic one by 3.5%.", "r²SCAN puts the filled 5f levels of protactinium too high and the empty ones too low, so the real gap may be much wider than r²SCAN's, as it was by 1.5 to 2 eV in our tests of three dioxides.", "With spin–orbit coupling a gap in r²SCAN+rVV10 is usually too narrow, so it needn't be nearer the real one than the gap without.", "r²SCAN+rVV10 can choose the wrong magnetic order, or give one to a crystal that really has none."], "caution": "Some of these results are doubtful; see the notes after them.", "structure": {"cell": {"a": 4.846, "b": 7.435, "c": 9.627}, "sites": [["Sr", "1a", 0, 0, 0], ["In", "2t", 0.5, 0.5, 0.2405], ["Pa", "1c", 0, 0, 0.5], ["Cl", "2o", 0.5, 0.2361, 0], ["Cl", "2p", 0.5, 0.2067, 0.5], ["Cl", "4u", 0, 0.2204, 0.2723]], "relaxed_in": "r²SCAN+rVV10", "starting_structure": "a calculated one from the Alexandria database"}, "values": {"electron_mass_mₑ": "over 50", "electron_masses_by_direction_mₑ": {"along b": 35, "along a": "over 50", "along c": "over 50"}, "electron_density_of_states_mass_mₑ": 14, "effective_density_of_conduction_states_at_300_K_per_cm3": 1.4e+21, "distance_to_the_next_conduction_band_of_its_spin_eV": 0.04, "hole_mass_mₑ": 44, "hole_masses_by_direction_mₑ": {"along a": 15, "along b": "over 50", "along c": "over 50"}, "hole_density_of_states_mass_mₑ": 15, "effective_density_of_valence_states_at_300_K_per_cm3": 1.4e+21, "distance_to_the_next_valence_band_of_its_spin_eV": 0.58}, "ground_state": {"method": "r²SCAN+rVV10", "program": "dft", "energy_above_hull_meV_per_atom": 53, "magnetic_order": "antiferromagnetic"}, "notes_on_the_results": {"notes": ["Spin–orbit coupling, which is left out, takes much of r²SCAN+rVV10's gap, so the real masses may be far from these, and even several times lighter.", "Electrons: 35.3 mₑ along b, 70 along a and 370 along c, with a harmonic mean of 66. Their density-of-states mass, with all bands and valleys, is 14.4 mₑ. At the edge's own wavevector, the next band of its spin lies 0.11 eV higher. Among the states within 0.1 eV of the edge, that vertical distance falls to about 0.04 eV.", "Holes: 14.9 mₑ along a, 1000 along b and 41000 along c, with a harmonic mean of 44.0. Their density-of-states mass, with all bands and valleys, is 14.9 mₑ. At the edge's own wavevector, the next band of its spin lies 0.58 eV lower. Among the states within 0.1 eV of the edge, that vertical distance is no smaller.", "The gap of these bands, 0.89 eV, is well under HSE06's, 2.64, so their edges may be other states than the real ones, or have other shapes.", "The magnetic cell is twice as large as the crystal's primitive cell. That folds the bands, so the next band can be the same one, brought from another wavevector.", "The remaining notes are on the crystal's structure and ground state.", "The crystal's relaxation began in space group P2/m with 12 atoms in the primitive cell, and ended within 0.03 Å of the higher symmetry of space group Pmmm.", "The crystal's strongest bonds, judged by their lengths, formed layers before its relaxation, and now form a three-dimensional network.", "The ground state's moments on protactinium are the spins alone, without the orbital moments that spin–orbit coupling brings. The real moments on protactinium, and their order, may be quite different, or they may vanish."], "on_the_method": {"known_error": "We have no test on magnets or on bands as narrow as its electrons' and holes', whose masses depend strongly on the functional, and whose real carriers often hop as small polarons."}}, "run_times": {"this_property": ["r²SCAN+rVV10 single point with band energies, 5 runs (24 atoms, 75 k-points, spin-polarised): from 35 s (bands at 1 k-point) to 9.4 min (bands at 320 k-points) on 16 vCPUs (Intel Xeon), summing to 14 min.", "BoltzTraP2, band interpolation and Boltzmann transport (24 atoms, 10 bands, 32 irreducible k-points): 3 s on 4 vCPUs (Intel Xeon).", "Together these used 3.9 vCPU-hours."]}}